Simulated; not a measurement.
{"film": "hydrogenated amorphous silicon carbide (SiC:H) with 42% H", "guest": "Au", "charge": "0", "method": "Plane-wave PAW DFT in our DFT code, at Γ, in fixed periodic cells with one added atom of the guest. Many starts were proposed by a learned potential, and r²SCAN found every structure here, with a cutoff of 330 eV, coarse grids and a held total spin. Energies are single points at those structures, with a free spin and the program's search for lower electronic states, in r²SCAN, r²SCAN+rVV10 and PBEsol at 570 eV, and in HSE06 and DD-PBE0 at 510 eV. (The cutoffs are smooth, and the program's warnings quote their upper ends, 10% higher.) Another method may prefer another site, spin or path than r²SCAN's. DD-PBE0 is PBE0 with 1/ε∞ of exact exchange, here 0.24. A full shell with a wide gap was tested for a magnetic state only in r²SCAN. There is no spin–orbit coupling, and no thermal or zero-point term. A cell's highest filled and lowest empty Kohn–Sham levels are given where they lie at the guest, shifted for its images, which can put them outside the gap.", "cells": "The film is modelled by 5 periodic cells, with no surface, which were chosen from 12 for a low energy and a wide gap. Each was built from chosen groups, with no dangling bond, by Wooten, Winer and Weaire's bond switching on our own rough springs, at a chosen 1.95 g/cm³, so its chemistry is assumed, and a deposited film has more defects. The learned potential PET-MAD-S 1.6 then relaxed each, with or without a brief anneal, and kept whichever of 70 or more local disturbances lowered it, and r²SCAN+rVV10 relaxed it to zero stress. This record uses 3 of them.", "check_against_measurements": "This film and charge haven't been checked. In the method's main check, which it missed, singly charged ions' barriers in SiO₂ and As₂Se₃ were about a quarter too low. Six looser comparisons were from 56% too low to 31% too high, and four disputed or doubtful measurements were missed by factors of 2 to 9.", "known_errors": "Cells' barriers scatter by a median 21% of their mean. A missed chain leaves a barrier too high, and a missed site too low. Searched twice as hard from another seed, 11 barriers under 2.8 eV moved by a mean of 7% (37% at worst). Higher ones are usually too high: 11 moved by a mean of 12% (39% at worst), mostly downwards. The RPA, at r²SCAN's structures, differed from 113 full shells' barriers by a mean of 4%, and VASP's r²SCAN from 14 barriers by 1%. In cells four times as large, 9 barriers at charge +1 moved by a mean of 1.4%, and 3 other saddles weren't found again. Real films have rarer and deeper traps, and other defects, than a few small cells do.", "film_alone": {"atoms_in_a_cell": {"Si": 40, "C": 44, "H": 60}, "density_g_per_cm3": 1.98, "r²SCAN_permittivity_at_Γ_as_a_median_of_three_cells": {"static": 5.76, "optical": 4.25}, "gap_at_Γ_eV": {"r²SCAN": 3.09, "r²SCAN+rVV10": 3.06, "PBEsol": 2.67, "HSE06": 3.7, "DD-PBE0": 4.37}}, "definitions": "A cell's barrier is the highest top on the lowest chain of hops found that takes the guest from its lowest site to a site at least 10 Å away, and counts from the lowest site. The search, in r²SCAN, pulled the guest from the low sites in many directions, ran elastic bands between some of them, converged the saddles that mattered, and relaxed to both sides of each. The other methods were run only at the first site and r²SCAN's one or two highest tops, so they can miss their own highest. It's that atom's own barrier, with no field and no other defect. The charge is the whole cell's, and the barrier has no correction for its images. The film's strain energy is that of its atoms as they stand, with the guest taken away, over the untouched film. Its lasting change compares the last site with the first, each emptied and relaxed. Two of the film's atoms count as bonded up to 0.33 Å over their covalent radii's sum, unless both are Si, Ge, B or P and they share two or more N, O or C neighbours. A bond is listed as broken or made only if their distance also changes by over 0.5 Å, and a metal's contacts with metals, Si or Ge aren't listed.", "this_charge's_mean_energy_over_the_stablest_at_mid-gap_eV": {"HSE06": 0.37}, "mean_barrier_eV": {"r²SCAN": 1.87, "r²SCAN+rVV10": 1.87, "PBEsol": 1.63, "HSE06": 1.73, "DD-PBE0": 1.73}, "methods_spread_percent_of_r²SCAN's": 13, "methods_agree_on_the_cells'_order": false, "rates": {"about": "log₁₀ of the rate a second of such a move, from each method's mean barrier, with an assumed prefactor of 10¹³ a second, no field, and the film and the charge unchanged. An error of 0.2 eV is 1.5 powers of ten at 400 °C.", "100 °C": {"r²SCAN": -12.3, "r²SCAN+rVV10": -12.3, "PBEsol": -9.0, "HSE06": -10.4, "DD-PBE0": -10.4, "r²SCAN's_slowest_and_fastest_cells": [-14.4, -8.8]}, "400 °C": {"r²SCAN": -1.0, "r²SCAN+rVV10": -1.0, "PBEsol": 0.8, "HSE06": 0.0, "DD-PBE0": 0.0, "r²SCAN's_slowest_and_fastest_cells": [-2.2, 0.9]}}, "by_cell": {"cell 1": {"search": "142 pulls and 10 bands met 43 sites and 10 converged saddles, in 5,111 force calls, of which the last 3,858 gained little or nothing.", "barrier_eV": {"r²SCAN": 1.62, "r²SCAN+rVV10": 1.64, "PBEsol": 1.45, "HSE06": 1.45, "DD-PBE0": 1.46}, "r²SCAN": {"lowest_site": {"film's_bonds_changed": {"broken": {"Si–Si": 1, "Si–H": 1}}, "neighbours_Å": "H 1.65, H 2.22, Si 2.39, Si 2.40, Si 2.54", "cell's_moment_μB": 1.0, "guest's_Hirshfeld_moment_μB": 0.26, "highest_filled_level": {"over_the_film's_valence_edge_eV": 1.06, "share_on_the_guest": 0.18}, "lowest_empty_level": {"over_the_film's_valence_edge_eV": 1.73, "share_on_the_guest": 0.18}, "film's_strain_energy_eV": 4.28, "atoms_within_3.6_Å_of_the_guest_xyz": "H 0.15 -0.18 1.63; H -0.53 -2.14 0.20; Si 0.16 2.38 -0.18; Si 0.72 -0.99 -2.07; H 2.39 -0.22 0.60; Si -1.28 1.19 -1.85; H -2.34 1.13 0.38; H 1.81 -1.63 -1.27; C -2.60 0.78 -0.62; C 3.19 0.52 0.67; C -0.84 -3.20 0.31; H -1.61 2.47 1.58; C -0.67 3.01 1.48; C 1.84 2.77 -1.00; H -0.05 2.61 2.29; Si -3.31 -0.97 -0.47; H 2.98 1.14 1.55; C -0.66 2.96 -1.85"}, "highest_top": {"distance_from_the_lowest_site_Å": 3.7, "film's_bonds_changed_since_then": {"made": {"Si–Si": 1, "Si–H": 1}}, "neighbours_Å": "H 1.97, H 2.02, H 2.06, C 2.50, Si 2.68", "cell's_moment_μB": 1.0, "guest's_Hirshfeld_moment_μB": 0.38, "highest_filled_level": {"over_the_film's_valence_edge_eV": 1.1, "share_on_the_guest": 0.28}, "lowest_empty_level": {"over_the_film's_valence_edge_eV": 1.7, "share_on_the_guest": 0.28}, "film's_strain_energy_eV": 0.52, "atoms_within_3.6_Å_of_the_guest_xyz": "H 1.22 1.37 -0.71; H 0.64 -0.33 -1.89; H -0.44 1.25 1.58; C -0.08 -1.60 1.92; Si 0.14 0.18 2.49; H -2.58 -0.24 0.26; Si -1.19 -2.33 0.60; H -1.79 0.99 -1.93; C 0.24 -0.64 -2.88; C 2.23 1.84 -0.69; H -0.16 2.05 -2.17; H 2.71 1.38 0.19; C -2.73 -1.32 0.26; C -0.55 -3.23 -0.90; H 2.54 0.36 2.24; Si -1.49 0.10 -3.07; H 2.91 -0.36 -1.96; H 0.55 2.78 2.11; Si -0.59 -2.31 -2.63"}, "hops": [{"top_eV": 0.99, "neighbours_at_the_top_Å": "H 1.55", "next_site_eV": 0.43, "neighbours_there_Å": "H 1.57, C 2.29", "guest_moves_Å": 2.6, "film's_largest_move_Å": 1.1, "lesser_sites_passed": 1}, {"top_eV": 1.62, "neighbours_at_the_top_Å": "H 1.97, H 2.02, H 2.06, C 2.50, Si 2.68", "next_site_eV": 0.34, "neighbours_there_Å": "H 1.83, H 1.94", "guest_moves_Å": 5.6, "film's_largest_move_Å": 1.4, "lesser_sites_passed": 1}, {"top_eV": 1.35, "neighbours_at_the_top_Å": "H 1.75, H 1.98, H 2.26", "next_site_eV": 1.16, "neighbours_there_Å": "H 1.80, H 2.15, H 2.25", "guest_moves_Å": 7.2, "film's_largest_move_Å": 0.7, "lesser_sites_passed": 1}], "film's_bonds_changed_at_the_end": {"made": {"Si–Si": 1, "Si–H": 1}}, "lasting_change_in_the_film_eV": 0.0}}, "cell 2": {"search": "134 pulls and 12 bands met 57 sites and 7 converged saddles, in 5,574 force calls, of which the last 3,755 gained little or nothing.", "barrier_eV": {"r²SCAN": 1.97, "r²SCAN+rVV10": 1.96, "PBEsol": 1.91, "HSE06": 1.85, "DD-PBE0": 1.84}, "r²SCAN": {"lowest_site": {"film's_bonds_changed": {"broken": {"Si–Si": 1, "Si–C": 1}}, "neighbours_Å": "C 2.08, Si 2.35, Si 2.40, Si 2.43", "cell's_moment_μB": 1.0, "guest's_Hirshfeld_moment_μB": 0.22, "highest_filled_level": {"over_the_film's_valence_edge_eV": 0.89, "share_on_the_guest": 0.19}, "lowest_empty_level": {"over_the_film's_valence_edge_eV": 1.57, "share_on_the_guest": 0.19}, "film's_strain_energy_eV": 4.43, "atoms_within_3.6_Å_of_the_guest_xyz": "C -1.01 1.06 -1.49; Si 0.85 -1.59 1.51; Si -0.11 1.96 1.39; Si -1.89 -1.30 0.82; H 0.49 -2.30 -0.80; H -0.28 1.76 -1.89; H 2.25 0.88 -1.26; Si -2.33 1.86 -0.48; C -0.81 -2.50 1.71; H 1.84 -2.54 0.92; H 3.03 0.58 1.10; H 2.09 2.46 -0.64; Si -1.78 0.08 -2.77; C 0.05 -3.27 -1.06; C -1.32 3.13 0.50; C 1.66 -0.82 2.95; H 3.27 -0.35 -1.19; C 2.75 1.85 -1.26; H 0.43 3.22 -1.51; Si 2.51 0.76 2.47"}, "highest_top": {"distance_from_the_lowest_site_Å": 1.9, "film's_bonds_changed_since_then": {"made": {"Si–C": 1}}, "neighbours_Å": "H 1.76, H 2.10, H 2.27", "cell's_moment_μB": 1.0, "guest's_Hirshfeld_moment_μB": 0.51, "highest_filled_level": {"over_the_film's_valence_edge_eV": 0.95, "share_on_the_guest": 0.37}, "lowest_empty_level": {"over_the_film's_valence_edge_eV": 1.98, "share_on_the_guest": 0.36}, "film's_strain_energy_eV": 0.74, "atoms_within_3.6_Å_of_the_guest_xyz": "H 0.51 -0.54 1.60; H 1.07 1.81 0.05; H -1.56 1.55 0.54; H -0.10 -2.30 0.18; H 2.26 0.63 -0.15; H 2.38 -1.11 -0.35; Si -0.62 0.06 2.58; H -1.06 -0.13 -2.51; C -2.57 1.15 0.41; C -1.10 -2.73 0.07; C 2.96 -0.19 -0.27; C -2.08 -0.52 -2.37; C 1.59 2.77 0.00; Si -2.06 -2.19 -1.46; Si -3.02 0.76 -1.36; H 1.97 1.52 2.38; C -2.00 -1.19 2.64; H 0.92 3.42 0.59"}, "hops": [{"top_eV": 0.84, "neighbours_at_the_top_Å": "H 2.02, Si 2.28, Si 2.49, Si 2.60", "next_site_eV": 0.52, "neighbours_there_Å": "H 1.99, H 2.20, Si 2.30, Si 2.58", "guest_moves_Å": 1.3, "film's_largest_move_Å": 1.5}, {"top_eV": 1.67, "top_is": "the highest point of a pull or a band, as no saddle converged", "neighbours_at_the_top_Å": "H 1.71, H 2.07, H 2.27, Si 2.27", "next_site_eV": 1.47, "neighbours_there_Å": "H 1.66, H 2.10, Si 2.28", "guest_moves_Å": 1.8, "film's_largest_move_Å": 1.0}, {"top_eV": 1.97, "neighbours_at_the_top_Å": "H 1.76, H 2.10, H 2.27", "next_site_eV": 0.97, "neighbours_there_Å": "H 1.81", "guest_moves_Å": 4.2, "film's_largest_move_Å": 2.4, "lesser_sites_passed": 2}, {"top_eV": 1.68, "neighbours_at_the_top_Å": "H 1.70, H 2.04", "next_site_eV": 1.45, "neighbours_there_Å": "H 1.77, H 2.08, H 2.13", "guest_moves_Å": 2.3, "film's_largest_move_Å": 0.9}, {"top_eV": 1.76, "neighbours_at_the_top_Å": "H 1.90, H 2.18, H 2.19, H 2.25", "next_site_eV": 0.94, "neighbours_there_Å": "H 1.81, H 1.85, H 2.10, H 2.22", "guest_moves_Å": 4.1, "film's_largest_move_Å": 0.9}, {"top_eV": 1.21, "top_is": "a site with next to no barrier beside it", "neighbours_at_the_top_Å": "H 1.83", "next_site_eV": 1.21, "neighbours_there_Å": "H 1.83", "guest_moves_Å": 2.4, "film's_largest_move_Å": 0.7}], "film's_bonds_changed_at_the_end": {"made": {"Si–Si": 1, "Si–C": 1}}, "lasting_change_in_the_film_eV": 0.0}}, "cell 3": {"search": "141 pulls and 4 bands met 66 sites and 12 converged saddles, in 6,435 force calls, of which the last 3,758 gained little or nothing.", "barrier_eV": {"r²SCAN+rVV10": 2.01, "PBEsol": 1.54, "HSE06": 1.89, "DD-PBE0": 1.9}, "r²SCAN": {"lowest_site": {"film's_bonds_changed": {"broken": {"Si–C": 2}, "made": {"Si–C": 1}}, "neighbours_Å": "H 2.22, H 2.24, Si 2.27", "cell's_moment_μB": 1.0, "guest's_Hirshfeld_moment_μB": 0.01, "film's_strain_energy_eV": 2.26, "atoms_within_3.6_Å_of_the_guest_xyz": "H -0.70 0.90 1.91; H 0.83 -0.08 2.09; Si -0.66 -0.42 -2.13; H 2.25 -0.33 -0.96; C 0.33 0.88 2.29; H -1.96 1.57 -0.31; H 0.90 -2.44 -0.79; H -1.95 0.31 -2.33; H 2.14 2.10 0.65; H 0.70 -2.32 1.90; H -2.82 -1.27 -0.45; H 1.20 1.06 -2.85; Si 1.28 2.45 1.81; H -0.45 -3.27 0.67; C -2.14 2.57 -0.69; C 0.49 0.42 -3.38; H -1.79 -2.53 1.52; C -1.25 -2.20 -2.36; H 1.13 3.01 -1.35; H 2.95 0.65 1.74; C 3.33 -0.51 -0.97; Si -2.28 -2.61 -0.84"}, "highest_top": {"distance_from_the_lowest_site_Å": 1.3, "film's_bonds_changed_since_then": {"broken": {"Si–H": 1}, "made": {"Si–H": 1}}, "neighbours_Å": "H 1.80, H 2.19", "cell's_moment_μB": 1.0, "guest's_Hirshfeld_moment_μB": 0.45, "film's_strain_energy_eV": 0.87, "atoms_within_3.6_Å_of_the_guest_xyz": "H 0.59 0.96 -1.40; H 0.23 1.83 1.18; H -0.95 -1.98 0.89; H 1.72 0.88 1.40; H 1.41 -1.51 1.25; H -2.15 -0.60 -1.04; H -1.07 2.19 -0.62; Si 0.80 -0.10 -2.53; C 1.19 1.78 1.71; C -0.77 -2.68 0.07; H 0.30 -2.78 -0.07; Si -1.54 -1.90 -1.46; H 2.00 -0.88 -2.09; H -0.02 -1.85 2.46; C -0.46 -1.40 -2.94; C -1.18 3.09 -1.23"}, "hops": [{"top_eV": 1.78, "neighbours_at_the_top_Å": "H 1.83, H 1.96", "next_site_eV": 1.16, "neighbours_there_Å": "H 2.00, H 2.03, Si 2.41", "guest_moves_Å": 1.7, "film's_largest_move_Å": 2.3}, {"neighbours_at_the_top_Å": "H 1.80, H 2.19", "next_site_eV": 1.02, "neighbours_there_Å": "H 1.82", "guest_moves_Å": 5.0, "film's_largest_move_Å": 1.1, "lesser_sites_passed": 1}, {"top_eV": 1.26, "neighbours_at_the_top_Å": "H 1.90, H 1.91", "next_site_eV": 0.96, "neighbours_there_Å": "H 1.86, H 1.89", "guest_moves_Å": 3.2, "film's_largest_move_Å": 0.2}, {"top_eV": 1.72, "neighbours_at_the_top_Å": "H 2.03, H 2.22", "next_site_eV": 1.44, "neighbours_there_Å": "H 1.95, H 2.12, H 2.17, H 2.21", "guest_moves_Å": 5.2, "film's_largest_move_Å": 0.3}], "film's_bonds_changed_at_the_end": {"broken": {"Si–H": 1}, "made": {"Si–H": 1}}, "lasting_change_in_the_film_eV": 0.0}}}, "doubts": ["Some of these results are doubtful; see the notes after them."], "notes_on_the_results": {"doubts": ["At the lowest site in cell 3, in r²SCAN, r²SCAN+rVV10, PBEsol and HSE06, a hole lies in the film, or in a new bond between its anions.", "At the lowest site in cell 3, in DD-PBE0, much of the spin lies in the film, away from the guest."]}, "run_times": ["further relaxations at one charge, in r²SCAN at the searches' cutoff, in our DFT code, 3 runs (145 atoms): 89 to 110 s each on one H100.", "a stretch of the search for hops, in r²SCAN at the searches' cutoff, in our DFT code, 3 runs (145 atoms): 921 to 1,072 s each on one H100.", "single points in r²SCAN, with the search for lower states, in our DFT code, 9 runs (144 to 145 atoms): 104 to 685 s each on 8 vCPUs (AMD EPYC 9755).", "single points in r²SCAN, then r²SCAN+rVV10, then PBEsol, with the search for lower states, in our DFT code, 6 runs (145 atoms): 182 to 241 s each on 8 vCPUs (AMD EPYC 9755).", "single points in HSE06, then DD-PBE0, with the search for lower states, in our DFT code, 6 runs (145 atoms): 22 to 34 s each on one H100.", "relaxations of the film with the guest taken out, in r²SCAN at the searches' cutoff, in our DFT code, 3 runs (144 atoms): 248 to 258 s each on 4 vCPUs (AMD EPYC 9755).", "bands that could complete a lower chain, in r²SCAN at the searches' cutoff, in our DFT code (145 atoms): 25 s on one H100."]}